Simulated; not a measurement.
{"formula": "Ag10In6Ga", "space_group": "P-31m", "property": "electric field gradients and quadrupole couplings", "method": {"name": "r²SCAN", "program": "dft", "known_error": "In our tests on 74 crystals, 83 quadrupole couplings of various elements lay typically 10% from the measured ones, and within 25% four times in five, though small ones can be far off."}, "notes": ["The gradients are for atoms at rest. Vzz is the tensor's principal value of largest size. A coupling is the size of eQVzz/h, for the isotope's tabulated quadrupole moment Q (Stone, IAEA, INDC(NDS)-0833, 2021). A site's number counts its element's sites in the structure's order.", "Spin–orbit coupling is left out, which can move the gradients at and beside In. In our tests it moved some heavy elements' by next to nothing, and Bi's in Bi₂Se₃ by over half."], "caution": "Some of these results are doubtful; see the notes after them.", "values": {"sites": {"Ag1": {"Vzz_1e21_V_per_m2": -1.62, "asymmetry": 0.0}, "Ag2": {"Vzz_1e21_V_per_m2": -0.58, "asymmetry": 0.0}, "Ag3": {"Vzz_1e21_V_per_m2": -2.56, "asymmetry": 0.98}, "In": {"Vzz_1e21_V_per_m2": 6.33, "asymmetry": 0.18, "isotope": "115In", "quadrupole_coupling_size_MHz": 118, "highest_NQR_line_MHz": 19.7}, "Ga": {"Vzz_1e21_V_per_m2": 2.05, "asymmetry": 0.0, "Vzz_axis": "along c", "isotope": "69Ga", "quadrupole_coupling_size_MHz": 8.47, "highest_NQR_line_MHz": 4.23}}}, "structure": {"cell": {"a": 8.152, "c": 5.849}, "sites": [["Ag", "2c", "1/3", "2/3", 0], ["Ag", "2d", "1/3", "2/3", 0.5], ["Ag", "6k", 0.3075, 0, 0.3395], ["In", "6k", 0.3461, 0, 0.819], ["Ga", "1a", 0, 0, 0]], "relaxed_in": "r²SCAN", "starting_structure": "a calculated one from the Alexandria database"}, "ground_state": {"method": "r²SCAN", "program": "dft", "energy_above_hull_meV_per_atom": 88, "magnetic_order": "none"}, "notes_on_the_results": {"notes": ["At Ga, a coarser mesh of k-points changes the gradient by 9%.", "By Löwdin's projections, Ga's p orbital along the axis of Vzz holds 0.73 electrons, and the two across it 0.71 each on average. These counts move charge from anions to cations, so they compare only between sites with like neighbours, and to about 0.03 electron. In our tests an imbalance of under 0.2 electron followed the gradient poorly.", "At Ag1, Ag2, Ag3 and In, a coarser mesh of k-points may change the gradient by up to a quarter, or by 0.04 × 10²¹ V/m² where it is small.", "Where the asymmetry is near 1, Vzz's sign and axis say little."]}, "run_times": {"this_property": ["r²SCAN single point with electric field gradients, 2 runs (17 atoms): 16 s (324 k-points) and 33 s (704 k-points) on 16 vCPUs (Intel Xeon).", "r²SCAN single point (17 atoms, 324 k-points): 25 s on 16 vCPUs (Intel Xeon).", "Together these used 20 vCPU-minutes."]}}